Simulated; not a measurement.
{"property": "local vibrational modes of a defect", "host": "germanium", "formula": "Ge", "defect": "In on a site of Ge paired with Si on a site of Ge", "symbol": "In_Ge–Si_Ge", "charge": "-1", "space_group_of_the_host": "Fd-3m", "series": ["Local modes of Si on a site of Ge paired with another defect, in germanium", "Local modes of In_Ge–Si_Ge in germanium, by charge", "Local modes of In_Ge–Si_Ge(-1) across hosts"], "method": "Every value is calculated by DFT, and not measured, in the plane-wave PAW program VASP 6.6.1, and is in the meta-GGA r²SCAN unless it's under another method's name. The cell has 64 sites, on the measured lattice (at 298 K, doi:10.1107/S0021889875010965), with a shifted 2×2×2 k-mesh, a cutoff of 500 eV and the PAW files Ge_d, In_d and Si. Its charge has a uniform background, and its forces no correction for that. Each run began with a rough one in PBEsol, from neutral atoms, whose mismatch in charge can set off a BRMIX warning there. The form and spin that it starts from were the lowest at this charge in HSE06, in a search of many sites, shapes and spins in our DFT code, on an earlier build, in which this charge is stable for some Fermi levels. That leaves out states whose carrier spreads into the host's bands. Such a search misses a lower form in about 4% of cases. r²SCAN relaxed that start, and moved the light atom (Si#1) by ±0.02 Å along three axes. The other force constants began as the perfect supercell's in r²SCAN, with guessed springs for new bonds. Those that a local mode needs were then calculated, by further moves along it, until at least 95% of it lay along calculated moves. That analysis is by our own code. To compare methods, r²SCAN, the screened hybrid HSE06 and the GGAs PBEsol and RPBE were each set to relax the defect in a cell of 64 sites with one k-point, and to move it there along the highest of those modes, up to three (only the highest of a degenerate set), allowing for a small change in their shape. All keep that one lattice. Each method's own would change its values. There is no dispersion term, spin–orbit coupling, temperature or zero-point expansion of the lattice.", "lab_check": "For modes of heavier atoms, r²SCAN passed a check against 45 measured lines in semiconductors, with none in an oxide. It found no mode for one. Its harmonic values of the rest were 2.0% off on average and 9% at worst, and its changes between defects in one host were 8% off, with the right sign in 269 of the 270 that were over 3%. HSE06 was about 2% off, and PBEsol and RPBE 3 to 4% too low. Over both H and heavier atoms, 45 isotope shifts were 4.6% off. Most of the measured lines were read in abstracts, reviews and tables, and no mode in a gap of the host's bands was among them.", "known_error": "No larger cell was tried in this host. In silicon, a cell of this size with this k-mesh mostly gave wavenumbers up to 3% lower than one of 216 sites, and another structure for H beside Pt or Ag. Harder PAW files at 950 eV changed 115 defects' modes by 0.5% on average and 7% at most. Moving every atom changed three defects' by at most 0.2%. A mode near a band's edge can count as local in one cell and not in another, and one can be missed if it's weakly localised, above all in a gap, or if it lies mostly on a displaced neighbour. Under 1,000 cm⁻¹ HSE06's values, which come from its forces, are now and then rough. ", "definitions": "A local mode here lies outside the perfect crystal's phonon bands (over 1% above their top, or in a gap and 2.5% clear of them), and has at least 30% of its kinetic energy on the light atoms and their neighbours. The defect's other atoms may have modes of their own, which are given apart, and only where they were calculated and lie over 2% above the bands. The point group is that of the atoms within about 3 Å of the defect, to 0.05 Å. Modes that it makes degenerate are given as one, at their mean, since the cell's shape and its k-points can split them, and can lower the point group too. Wavenumbers are harmonic unless they're called anharmonic, and are for each element's commonest isotope. Whether a mode shows in infrared absorption or Raman scattering isn't calculated. A light atom's force constants and own wavenumbers are with every other atom held, along its three principal axes, and aren't lines of a spectrum. Its quartiles are those of the wavenumbers among which its kinetic energy along that axis is shared once all atoms move. Inside the host's bands these are rough, since they rest mostly on the perfect crystal's force constants, and are no sharp lines. A small v is a vacancy.", "structure_in_r²SCAN": {"shape": "One Si lies on a 4-fold site of Ge, with 3 Ge at 2.38 Å and 1 In at 2.51 Å. One In lies on a 4-fold site of Ge, with 1 Si at 2.51 Å and 3 Ge at 2.55 Å. Those two atoms are 2.51 Å apart.", "point_group": "C3v", "atoms_Å": {"Si#1": "0.000 0.000 0.000", "Ge#2": "1.443 -1.343 1.342", "Ge#3": "-1.342 1.444 1.343", "Ge#4": "-1.342 -1.342 -1.444", "In#5": "1.452 1.452 -1.452"}, "largest_force_left_eV/Å": 0.002}, "electrons_in_r²SCAN": {"net_spin_μB": 0, "least_gap_within_one_spin_at_the_k_point_eV": 0.84, "energies_of_other_net_spins_above_it_unrelaxed_with_64_sites_and_one_k_point_eV": {"2 μB": 0.77}}, "top_of_the_host's_phonon_bands_in_r²SCAN": "297 cm⁻¹, from the force constants of a perfect cell of 216 sites.", "local_modes": [{"r²SCAN_wavenumber_cm⁻¹": 389, "degeneracy": 2, "split_in_this_cell_into_cm⁻¹": [390, 389], "lies": "31% above the host's phonon bands", "shares_of_its_kinetic_energy": {"Si#1": 0.79, "Ge#3": 0.07, "Ge#4": 0.07, "Ge#2": 0.07}, "isotopes_in_r²SCAN": [{"change": "³⁰Si in place of ²⁸Si at Si#1", "wavenumber_cm⁻¹": 379, "shift_cm⁻¹": -10.3}], "by_method_with_64_sites_and_one_k_point_cm⁻¹": {"r²SCAN": 399, "HSE06": 404, "PBEsol": 390, "RPBE": 400}, "methods'_range_as_%_of_their_mean": 3.6}, {"r²SCAN_wavenumber_cm⁻¹": 378, "degeneracy": 1, "lies": "28% above the host's phonon bands", "motion": "It mainly stretches In#5–Si#1.", "shares_of_its_kinetic_energy": {"Si#1": 0.85, "In#5": 0.09, "Ge#2": 0.02}, "moves_for_a_longest_of_1": {"Si#1": "-0.57 -0.58 0.58", "Ge#2": "-0.03 0.06 -0.06", "Ge#3": "0.06 -0.03 -0.06", "Ge#4": "0.06 0.06 0.03", "In#5": "0.09 0.09 -0.09"}, "changes_of_bonds_with_those_moves": {"Si#1–Ge#2": -0.4, "Si#1–Ge#4": -0.39, "Si#1–Ge#3": -0.38, "Si#1–In#5": 1.16}, "direction_of_Si#1's_move": "0° from a ⟨111⟩ direction", "isotopes_in_r²SCAN": [{"change": "³⁰Si in place of ²⁸Si at Si#1", "wavenumber_cm⁻¹": 368, "shift_cm⁻¹": -10.8}], "by_method_with_64_sites_and_one_k_point_cm⁻¹": {"r²SCAN": 366, "HSE06": 372, "PBEsol": 357, "RPBE": 363}, "methods'_range_as_%_of_their_mean": 4.1}], "light_atoms_in_r²SCAN": [{"atom": "Si#1", "neighbours_Å": {"Ge#2": 2.385, "Ge#4": 2.385, "Ge#3": 2.385, "In#5": 2.514}, "principal_axes": [{"axis": "-0.65 -0.52 0.55", "force_constant_eV/Å²": 12.8, "own_wavenumber_cm⁻¹": 353, "quartiles_cm⁻¹": [380, 380, 380]}, {"axis": "0.51 0.22 0.83", "force_constant_eV/Å²": 12.7, "own_wavenumber_cm⁻¹": 352, "quartiles_cm⁻¹": [390, 390, 390]}, {"axis": "-0.56 0.82 0.12", "force_constant_eV/Å²": 12.7, "own_wavenumber_cm⁻¹": 352, "quartiles_cm⁻¹": [390, 390, 390]}]}], "bonds_by_method_with_64_sites_and_one_k_point_Å": {"mean from Si#1 to Ge#2, Ge#4 and Ge#3": {"r²SCAN": 2.381, "HSE06": 2.382, "PBEsol": 2.382, "RPBE": 2.376}}, "host_crystal": {"primitive_cell_Å": ["0.0000 2.8289 -2.8289", "-2.8285 -2.8288 0.0000", "0.0000 2.8289 2.8289"], "supercell_matrices": {"64 sites": [[2, 4, 2], [2, 0, 2], [2, 0, -2]]}}, "run_times": ["r²SCAN relaxation, force constants and local modes, in VASP, in the small cell, on a 2×2×2 k-mesh (64 atoms): 4,054 s on 32 vCPUs (AMD EPYC).", "r²SCAN relaxation and displacements, in VASP, in the small cell (64 atoms): 983 s on 16 vCPUs (Intel Xeon).", "HSE06 relaxation and displacements, in VASP, in the small cell (64 atoms): 2,224 s on 32 vCPUs (AMD EPYC).", "PBEsol relaxation and displacements, in VASP, in the small cell (64 atoms): 688 s on 16 vCPUs (AMD EPYC).", "RPBE relaxation and displacements, in VASP, in the small cell (64 atoms): 360 s on 16 vCPUs (AMD EPYC).", "r²SCAN single point at another spin, in VASP, in the small cell (64 atoms): 225 s on 32 vCPUs (Intel Xeon)."]}